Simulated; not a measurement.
{"material": "amorphous SiO₂/largely crystalline HfO₂ with an oxide layer of 75% Ti and 25% Be", "family": "dipole layers between amorphous silica and largely crystalline hafnia", "design": {"dopant": "Ti", "codopant": "Be", "share": 25}, "added_cations_1e14_per_cm2": {"Be": 1.81, "Ti": 5.44}, "method": "Learned potentials made this structure. NEP89 quenched the two films, and PET-MAD relaxed them, and then, with every mass set to 25 u, melted the middle of the stack at 5000 K, held it at 3200 K for 4.5 ps, cooled it to 1400 K in 9 ps and then to 100 K, and relaxed it. r²SCAN at 500 eV (PAW, Γ point, dipole correction) then relaxed it for up to 12 steps, towards 0.12 eV/Å. Atoms tagged 0 stayed where the potentials put them, and those tagged 2 moved as one body. The undoped stacks' and crystalline oxides' values were calculated beforehand in the DFT code, with the same PAW files. A threshold shift is the vacuum step of a blank, which is the same stack with a layer of HfO₂, less this stack's.", "check_against_measurements": "This method missed its check: for six elements, differences between mean shifts were 0.32 V off, where 0.25 was allowed and predicting no change gives 0.44. That supports a large change's direction, and not its size. The other quantities are unchecked. No measured shift was compared for Be. Measured with Ti alone, in other stacks: about +0.25 V for 1 nm of its oxide (Maeng et al., Applied Physics Letters 96, 082905, 2010).", "limits": "There is no silicon channel, gate metal or fixed charge, and the layer was put at the interface by hand. The potentials have no explicit long-range electrostatics. PET-MAD's energies favour large dipoles more than r²SCAN's do, so it probably exaggerates differences between layers. The slab's free faces can set its gap. The melt's height is fixed by an assumed volume for each oxide, which the added thickness mostly repeats.", "note": "This is one small glass. Its step scatters from glass to glass by 0.6 to 1.2 V, depending on the layer, so only the mean of many is a prediction. A state's shares are as the DFT code divides it among the atoms, and another division would give other shares.", "zero_of_the_shifts": "The blank only adds HfO₂ to HfO₂, which should shift nothing, yet its vacuum step lies 0.26 ± 0.05 V from that of the stack with no layer, for an unknown cause. So the zero of these shifts is unsure by about that much, and those from the blank were mostly more negative than the measured ones. This layer's mean shift is negative from the blank and positive from the stack with no layer, so the calculation doesn't show which way it moves a threshold.", "threshold_shift_of_all_cells_V": {"mean": -0.066, "standard_error": 0.066, "cells": 126, "mean_from_the_stack_with_no_layer": 0.199}, "r2SCAN": {"vacuum_step_hafnia_less_silica_eV": -2.072, "slab_gap_eV": 3.15, "highest_filled_state_shares": {"O": 0.94, "Si": 0.02, "Hf": 0.01, "Ti": 0.01, "Be": 0.02}, "lowest_empty_state_shares": {"O": 0.21, "Si": 0.0, "Hf": 0.02, "Ti": 0.77, "Be": 0.0}, "threshold_shift_V": 0.552, "largest_force_left_eV_per_angstrom": 0.114, "dopants": {"Be": {"effective_coordination_number": 2.9, "oxygen_bond_angstrom": 1.547, "share_of_its_oxygens_on_Si": 0.4, "share_of_its_oxygens_on_Hf": 0.4}, "Ti": {"effective_coordination_number": 4.29, "oxygen_bond_angstrom": 1.863, "share_of_its_oxygens_on_Si": 0.29, "share_of_its_oxygens_on_Hf": 0.52}}, "Si_O_Si_bridges": 43, "oxygens_on_one_Si": 10, "O_O_bonds": 0}, "structure_from_the_learned_potentials": {"cell_angstrom": [10.5, 10.5, 29.0], "elements": "O Si O Si O O O Si O O Si Si O O Si Si O Si O Si O O O O O O Si O O Si Si O Si O O O O O O O O O Si O Si Si Si Si O O O O O O O O Si Si O O O O Si Si O O Si O O O O Si O O Hf O Hf O O O O O O O Hf Hf O Hf O O O O O O O O O O O Hf O Hf O O O Hf Hf O Hf O Hf O O O O Hf O O O O O Hf Hf Hf O Hf O Hf O O O O O Hf Hf O Hf Hf Hf O Hf O Hf O O O O O Ti Ti O O Be Ti O O O O Ti O Ti O Be Ti O O", "tags": "1001101011100111000101100011100111001000000110010111100010001011001111101211211111111112221221112222222121112221222121212221111122212112222111221111111111111111111111", "positions_angstrom": [[5.889, 1.391, 12.461], [8.084, 5.656, 6.792], [2.458, 1.23, 7.989], [8.754, 3.267, 11.7], [4.019, 6.084, 10.121], [4.621, 7.228, 5.697], [2.494, 2.951, 10.068], [8.967, 0.831, 7.377], [4.018, 7.293, 12.416], [5.671, 8.257, 10.586], [2.256, 1.84, 11.262], [7.81, 8.662, 6.994], [7.625, 8.585, 8.627], [8.599, 6.893, 11.085], [3.103, 6.428, 11.426], [6.597, 9.221, 9.709], [8.011, 5.58, 8.421], [2.859, 3.557, 5.959], [8.404, 7.239, 6.465], [8.205, 7.678, 12.526], [5.014, 1.647, 7.435], [8.875, 7.072, 13.913], [9.578, 3.553, 13.052], [6.356, 9.006, 6.362], [0.539, 3.223, 8.157], [4.599, 8.04, 8.161], [5.86, 2.678, 11.47], [9.24, 4.35, 10.516], [8.444, 9.312, 12.805], [5.016, 5.669, 6.111], [3.93, 6.607, 8.587], [7.385, 10.22, 10.68], [1.231, 7.397, 9.402], [2.581, 5.226, 12.353], [9.648, 1.973, 6.428], [4.716, 5.544, 7.689], [8.871, 1.593, 11.592], [10.43, 6.488, 9.145], [6.643, 5.344, 6.027], [5.637, 10.237, 8.95], [2.336, 6.854, 8.345], [2.965, 3.714, 7.571], [6.07, 1.26, 8.582], [7.163, 3.576, 11.762], [5.325, 8.177, 12.174], [10.417, 3.417, 6.638], [4.815, 8.59, 6.631], [8.651, 10.468, 11.631], [9.85, 0.458, 8.671], [9.913, 9.725, 10.989], [6.62, 10.235, 18.061], [1.168, 0.92, 10.519], [1.785, 7.203, 10.913], [3.967, 4.629, 5.364], [7.546, 1.38, 7.935], [0.984, 8.976, 9.236], [4.52, 0.586, 12.825], [3.644, 0.997, 6.846], [3.87, 9.921, 6.416], [9.304, 4.615, 6.408], [4.547, 3.494, 12.031], [1.226, 3.705, 5.656], [9.031, 5.834, 9.795], [5.503, 5.336, 15.45], [8.76, 9.914, 6.589], [3.258, 1.998, 5.6], [0.288, 10.299, 9.791], [4.986, 9.562, 12.892], [5.875, 2.236, 9.891], [6.632, 7.49, 12.769], [10.269, 0.935, 14.321], [2.073, 2.758, 8.523], [8.884, 5.395, 15.947], [3.262, 9.02, 21.814], [4.995, 3.402, 18.039], [8.58, 7.604, 19.971], [1.51, 7.906, 22.099], [0.648, 5.49, 17.57], [3.069, 7.494, 17.801], [9.325, 2.72, 15.795], [7.403, 0.881, 15.281], [5.873, 4.665, 19.335], [5.004, 2.002, 19.751], [1.42, 5.128, 19.894], [3.09, 0.957, 19.513], [3.15, 6.361, 19.497], [10.341, 8.104, 18.125], [10.261, 10.492, 23.202], [8.509, 4.09, 23.628], [5.008, 4.09, 23.636], [9.564, 0.437, 17.56], [8.512, 1.284, 23.577], [1.513, 9.344, 23.626], [6.955, 7.659, 17.937], [1.778, 2.41, 15.496], [1.587, 7.678, 19.936], [10.26, 9.02, 21.813], [8.509, 9.342, 23.628], [5.01, 6.533, 23.578], [3.262, 5.24, 23.204], [10.257, 1.243, 21.617], [3.262, 10.489, 23.205], [1.507, 6.534, 23.571], [7.02, 2.37, 17.882], [1.506, 1.286, 23.574], [10.136, 1.287, 19.398], [10.324, 6.459, 19.397], [8.62, 5.283, 18.791], [6.761, 10.49, 23.204], [3.263, 3.77, 21.813], [8.509, 2.654, 22.102], [8.481, 2.413, 20.046], [6.756, 3.771, 21.815], [3.262, 1.243, 21.622], [5.011, 9.341, 23.631], [8.407, 3.83, 17.291], [6.755, 6.494, 21.622], [1.267, 10.463, 19.327], [6.758, 9.022, 21.812], [1.465, 2.406, 20.005], [10.26, 6.492, 21.618], [8.509, 7.905, 22.102], [6.759, 5.239, 23.206], [1.743, 9.023, 17.964], [4.994, 7.357, 19.764], [8.538, 9.057, 18.12], [0.909, 4.599, 14.72], [5.01, 8.251, 17.454], [1.513, 4.092, 23.628], [3.262, 6.493, 21.62], [5.014, 1.284, 23.58], [4.799, 1.878, 16.52], [8.512, 6.531, 23.572], [1.546, 3.772, 18.406], [6.892, 6.319, 19.493], [10.261, 3.768, 21.813], [5.01, 7.903, 22.103], [1.512, 2.654, 22.101], [10.261, 5.24, 23.201], [5.098, 9.633, 16.04], [6.99, 1.165, 19.536], [8.576, 10.348, 19.745], [5.009, 2.653, 22.105], [6.759, 1.245, 21.62], [3.509, 0.849, 11.566], [3.806, 1.075, 14.188], [5.038, 6.71, 16.203], [8.838, 9.156, 15.952], [9.161, 0.589, 15.677], [2.992, 1.231, 15.879], [4.23, 4.538, 14.741], [6.696, 5.503, 14.42], [9.55, 8.118, 15.035], [3.276, 3.884, 13.267], [0.421, 7.55, 15.427], [3.724, 9.82, 18.632], [3.431, 4.729, 18.279], [1.897, 2.607, 12.663], [6.074, 0.585, 16.433], [2.073, 10.251, 16.457], [0.113, 2.822, 14.417], [6.177, 4.392, 16.668], [8.081, 5.905, 14.689], [0.229, 5.831, 15.793], [10.164, 3.002, 18.195], [2.926, 2.224, 17.955]]}, "structure_after_r2SCAN": {"cell_angstrom": [10.5, 10.5, 29.0], "elements": "O Si O Si O O O Si O O Si Si O O Si Si O Si O Si O O O O O O Si O O Si Si O Si O O O O O O O O O Si O Si Si Si Si O O O O O O O O Si Si O O O O Si Si O O Si O O O O Si O O Hf O Hf O O O O O O O Hf Hf O Hf O O O O O O O O O O O Hf O Hf O O O Hf Hf O Hf O Hf O O O O Hf O O O O O Hf Hf Hf O Hf O Hf O O O O O Hf Hf O Hf Hf Hf O Hf O Hf O O O O O Ti Ti O O Be Ti O O O O Ti O Ti O Be Ti O O", "tags": "1001101011100111000101100011100111001000000110010111100010001011001111101211211111111112221221112222222121112221222121212221111122212112222111221111111111111111111111", "positions_angstrom": [[5.966, 1.4, 12.427], [8.084, 5.656, 6.792], [2.458, 1.23, 7.989], [8.851, 3.18, 11.632], [4.038, 6.09, 10.114], [4.621, 7.228, 5.697], [2.523, 2.923, 10.056], [8.967, 0.831, 7.377], [4.031, 7.322, 12.398], [5.772, 8.156, 10.573], [2.37, 1.734, 11.166], [7.81, 8.662, 6.994], [7.625, 8.585, 8.627], [8.54, 6.809, 10.987], [3.125, 6.443, 11.41], [6.595, 9.206, 9.694], [8.011, 5.58, 8.421], [2.859, 3.557, 5.959], [8.404, 7.239, 6.465], [8.213, 7.533, 12.442], [5.014, 1.647, 7.435], [9.079, 6.812, 13.646], [9.805, 3.413, 12.931], [6.356, 9.006, 6.362], [0.539, 3.223, 8.157], [4.599, 8.04, 8.161], [5.934, 2.689, 11.434], [9.312, 4.288, 10.456], [8.444, 9.159, 12.726], [5.016, 5.669, 6.111], [3.93, 6.607, 8.587], [7.374, 10.215, 10.664], [1.23, 7.397, 9.398], [2.661, 5.205, 12.308], [9.648, 1.973, 6.428], [4.716, 5.544, 7.689], [8.902, 1.502, 11.586], [10.43, 6.488, 9.145], [6.643, 5.344, 6.027], [5.637, 10.237, 8.95], [2.336, 6.854, 8.345], [2.965, 3.714, 7.571], [6.07, 1.26, 8.582], [7.274, 3.533, 11.724], [5.411, 8.087, 12.155], [10.417, 3.417, 6.638], [4.815, 8.59, 6.631], [8.646, 10.377, 11.608], [9.85, 0.458, 8.671], [9.923, 9.679, 10.963], [7.086, 9.747, 17.651], [1.202, 0.87, 10.507], [1.792, 7.199, 10.91], [3.967, 4.629, 5.364], [7.546, 1.38, 7.935], [0.984, 8.976, 9.236], [4.631, 0.515, 12.654], [3.644, 0.997, 6.846], [3.87, 9.921, 6.416], [9.304, 4.615, 6.408], [4.584, 3.458, 11.92], [1.226, 3.705, 5.656], [9.047, 5.779, 9.753], [5.964, 4.928, 15.153], [8.76, 9.914, 6.589], [3.258, 1.998, 5.6], [0.287, 10.288, 9.776], [5.182, 9.532, 12.782], [5.917, 2.249, 9.865], [6.655, 7.328, 12.814], [10.808, 0.618, 13.96], [2.073, 2.758, 8.523], [9.373, 4.953, 15.518], [3.795, 8.447, 21.398], [5.497, 2.903, 17.676], [9.11, 7.072, 19.578], [2.043, 7.333, 21.684], [1.111, 5.012, 17.121], [3.593, 7.003, 17.412], [9.767, 2.279, 15.451], [7.937, 0.461, 14.917], [6.26, 4.224, 18.994], [5.537, 1.488, 19.4], [1.941, 4.6, 19.377], [3.6, 0.41, 19.163], [3.681, 5.787, 19.047], [10.853, 7.592, 17.714], [10.794, 9.92, 22.787], [9.042, 3.517, 23.213], [5.541, 3.517, 23.22], [10.074, 0.007, 17.18], [9.045, 0.711, 23.162], [2.045, 8.771, 23.211], [7.494, 7.204, 17.568], [2.029, 2.171, 15.77], [2.116, 7.134, 19.519], [10.792, 8.447, 21.398], [9.042, 8.769, 23.213], [5.543, 5.96, 23.163], [3.794, 4.667, 22.789], [10.79, 0.67, 21.202], [3.795, 9.916, 22.79], [2.04, 5.961, 23.156], [7.508, 1.911, 17.518], [2.039, 0.713, 23.159], [10.656, 0.811, 19.003], [10.853, 5.907, 18.974], [9.087, 4.798, 18.382], [7.293, 9.918, 22.789], [3.796, 3.197, 21.398], [9.041, 2.082, 21.687], [8.989, 1.876, 19.656], [7.289, 3.198, 21.399], [3.795, 0.67, 21.207], [5.544, 8.768, 23.216], [8.866, 3.366, 16.909], [7.288, 5.921, 21.207], [1.783, 9.93, 18.976], [7.291, 8.449, 21.397], [1.988, 1.881, 19.553], [10.793, 5.919, 21.203], [9.042, 7.332, 21.687], [7.292, 4.666, 22.791], [2.243, 8.492, 17.633], [5.517, 6.888, 19.374], [9.059, 8.564, 17.731], [1.549, 4.152, 14.379], [5.545, 7.85, 17.139], [2.046, 3.519, 23.213], [3.794, 5.92, 21.205], [5.546, 0.711, 23.165], [5.286, 1.402, 16.085], [9.044, 5.958, 23.157], [2.042, 3.192, 17.823], [7.389, 5.834, 19.094], [10.794, 3.195, 21.398], [5.543, 7.33, 21.688], [2.045, 2.081, 21.685], [10.794, 4.667, 22.786], [5.6, 9.153, 15.632], [7.497, 0.649, 19.127], [9.086, 9.831, 19.333], [5.542, 2.08, 21.69], [7.292, 0.672, 21.205], [3.644, 0.753, 11.375], [3.811, 0.923, 13.976], [5.608, 6.304, 15.919], [9.352, 8.751, 15.608], [9.678, 0.183, 15.324], [3.314, 0.917, 15.741], [4.563, 4.258, 14.573], [7.114, 5.024, 14.062], [9.955, 7.691, 14.674], [3.351, 3.86, 13.228], [0.836, 7.088, 14.96], [4.267, 9.304, 18.273], [3.912, 4.209, 17.762], [2.028, 2.434, 12.601], [6.546, 0.107, 16.009], [2.518, 9.84, 16.192], [0.503, 2.482, 14.04], [6.666, 3.935, 16.318], [8.487, 5.484, 14.328], [0.698, 5.391, 15.383], [10.604, 2.561, 17.866], [3.566, 1.699, 17.649]]}, "run_times": ["melt and quench of 2 cells with the learned potential PET-MAD, 64 runs (166 atoms): 2,324 to 5,666 s each on 4 vCPUs (AMD EPYC, Intel Xeon).", "r²SCAN relaxation, 128 runs (166 atoms): 115 to 806 s each on 16 vCPUs (AMD EPYC, Intel Xeon).", "HSE06 single point, 4 runs (166 atoms): 637 to 804 s each on 16 vCPUs (AMD EPYC, Intel Xeon)."]}